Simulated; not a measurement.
{"formula": "Sr2Pd4GeP3", "space_group": "P-4m2", "property": "relaxed structure and formation energy", "method": {"name": "r²SCAN", "program": "dft", "known_error": "On compounds other than oxides and halides in our tests, it missed measured formation enthalpies by 0.06 eV per atom and volumes by 1.6% on average. Its competing phases and elements may have used any of our builds. Put on one zero, their energies agreed within 0.13 meV per atom in nine of ten, but about one magnetic run in fifty ended in another state."}, "notes": ["A learned potential took the relaxation's first steps, and DFT finished it. No distortion of lower symmetry was looked for, except any that an order of spins or orbitals brings, so the crystal may be unstable against one.", "The hull is built from a list of measured and predicted phases of these elements, in the same method. Most of those were relaxed by a learned potential and then loosely by DFT, which in a few left the potential's cell as it was.", "In our tests the cohesive energies of 22 transition metals missed by 0.4 eV per atom on average, and a compound carries its elements' errors in proportion.", "The states at the Fermi level are averaged over about 0.1 eV.", "A label such as Pd1 counts that element's sites, in the structure's order.", "Our list of phases has no other structure of this formula, so none was compared."], "structure": {"cell": {"a": 4.296, "c": 9.999}, "sites": [["Sr", "2g", 0, 0.5, 0.2484], ["Pd", "1a", 0, 0, 0], ["Pd", "1b", 0.5, 0.5, 0], ["Pd", "2g", 0, 0.5, 0.6293], ["Ge", "1c", 0.5, 0.5, 0.5], ["P", "1d", 0, 0, 0.5], ["P", "2g", 0, 0.5, 0.8718]], "relaxed_in": "r²SCAN", "before_relaxation": {"source": "a calculated one from the Alexandria database", "space_group": "P-4m2", "cell": {"a": 4.311, "c": 10.102}, "sites": [["Sr", "2g", 0, 0.5, 0.2475], ["Pd", "1a", 0, 0, 0], ["Pd", "1b", 0.5, 0.5, 0], ["Pd", "2g", 0, 0.5, 0.6315], ["Ge", "1c", 0.5, 0.5, 0.5], ["P", "1d", 0, 0, 0.5], ["P", "2g", 0, 0.5, 0.8715]]}}, "values": {"formation_energy_eV_per_atom": -0.814, "energy_above_hull_meV_per_atom": 74, "cohesive_energy_eV_per_atom": 4.22, "band_gap_eV": 0.0, "states_at_fermi_level_per_eV_per_atom": 0.54, "unenhanced_sommerfeld_coefficient_mJ_per_K2_per_mol_of_atoms": 1.27, "density_g_per_cm3": 6.9, "volume_Å3_per_atom": 18.45, "magnetic_order": "none", "dimensions_of_bonding": 3, "is_polar": false, "nearest_neighbours_Å": {"Pd–P": 2.42, "Pd–Ge": 2.51, "Sr–P": 3.27}, "neighbours": {"Sr": "6 P (4 at 3.27 and 2 at 3.31 Å), 8 Pd (4 at 3.27 and 4 at 3.28 Å) and 2 Ge at 3.31 Å [SrP₆ trigonal prism; 1 more P at 3.77 Å]", "Pd1 and Pd2": "4 P at 2.50 Å and 4 Pd at 3.04 Å [PdP₄ tetrahedron, angles 105 to 118°]", "Pd3": "3 P (1 at 2.42 and 2 at 2.51 Å) and 2 Ge at 2.51 Å [PdP₃, flat, with angles of 118 and 121°]", "Ge": "4 Pd at 2.51 Å, 4 P at 3.04 Å and 4 Sr at 3.31 Å", "P1": "4 Pd at 2.51 Å, 4 Ge at 3.04 Å and 4 Sr at 3.31 Å", "P2": "5 Pd (1 at 2.42 and 4 at 2.50 Å) and 4 Sr at 3.27 Å"}, "lowest_mixture_of_other_formulas": [{"formula": "Sr2Pd3P3", "space_group": "Immm", "share_of_atoms": 0.8, "formation_energy_eV_per_atom": -1.006, "structure_is_from": "the Materials Project"}, {"formula": "PdGe", "space_group": "Pnma", "share_of_atoms": 0.2, "formation_energy_eV_per_atom": -0.418, "structure_is_from": "the Materials Project"}], "energy_above_that_mixture_meV_per_atom": 74}, "notes_on_the_results": {"notes": ["Through its 6 P, Sr shares faces with 2 Sr, edges with 2 Sr, 9 Pd and 2 Ge, and corners with 8 Sr (Sr–P–Sr 125 to 137°), 10 Pd and 4 Ge. Through their 4 P, Pd1 and Pd2 each share edges with 4 Sr and 4 Pd, and corners with 8 Sr and 8 Pd (Pd–P–Pd 118 to 121°). Through its 3 P, Pd3 shares edges with 5 Sr and 2 Ge, and corners with 2 Sr, 10 Pd (Pd–P–Pd 105 to 121°) and 4 Ge. Through its 4 P, Ge shares edges with 4 Sr, 4 Pd and 4 Ge, and corners with 8 Sr, 8 Pd and 4 Ge (Ge–P–Ge 180°).", "The formation energy is relative to fcc Sr (ferromagnetic in r²SCAN, unlike the real metal; the moments lower that metal by about 8 meV per Sr atom), fcc Pd (ferromagnetic in r²SCAN, unlike the real metal; the moments lower that metal by about 10 meV per Pd atom), diamond Ge and black P (measured enthalpies usually start from red P or else from white P, which lies higher).", "No lower state came from starting with parallel or opposed spins."]}, "run_times": {"relaxation_and_ground_state": ["The learned potential PET-MAD, first guess at the structure, which DFT may not use (10 atoms): 20 s on 4 vCPUs (AMD EPYC).", "r²SCAN single point, 9 runs (10 atoms): from 10 s (192 k-points, light settings) to 21 s (192 k-points, spin-polarised, light settings) on 4 vCPUs (AMD EPYC), summing to 2.4 min.", "r²SCAN single point, 3 runs (20 atoms, spin-polarised, light settings): from 18 s (98 k-points) to 34 s (128 k-points) on 16 vCPUs (AMD EPYC), summing to 74 s.", "r²SCAN relaxation (10 atoms, 196 k-points, 4 steps): 25 s on 4 vCPUs (AMD EPYC).", "r²SCAN single point with band energies (10 atoms, 256 k-points, bands at 126 k-points): 17 s on 16 vCPUs (AMD EPYC).", "Together these used 37 vCPU-minutes."]}}